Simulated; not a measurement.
{"formula": "Ti2PdSi2", "space_group": "C2/m", "property": "orbital make-up of the electronic states", "method": {"name": "r²SCAN, with Löwdin's projections of the states", "program": "our DFT code", "known_error": "In our tests on 61 crystals, our DFT code and VASP agreed within 0.05 eV on a centre and 1 point on a share nine times in ten, but another choice of orbitals often changes a share by 10 to 60% of itself, and typically moves a centre by 0.1 eV, or by 0.3 for an early metal's d and 0.7 for a metal's p."}, "notes": ["Our DFT code projects the states on free atoms' orbitals, made orthogonal by Löwdin's method, and our own script averages over energy, so counts and shares are approximate.", "A shell's centre is the mean energy of the middle 80% of its filled states, over all its element's atoms, and its marks are the means around their 10% and 90% points. Its count includes its share of the bonds, so a formally empty shell has one too.", "Energies are from the Fermi level, and states are counted down to −12 eV, or −17 for Ti 3d and Si 3p. A shell may have gaps between its marks, so its centre is a mean and needn't be a level. Weight in a distant band can pull a mark far out, and the centre too.", "Densities of states are of both spins, and are converged to about 5%, except beside narrow peaks and in dips. Those at the Fermi level are averaged over about 0.1 eV, so beside a steep edge they take in its tail.", "The rest of the states lies in shells that aren't named, such as most elements' outer s, or in no orbital, as between the atoms. Most metals' empty p shells aren't projected on, so their neighbours' counts and shares take in part of that weight."], "structure": {"cell": {"a": 9.923, "b": 3.798, "c": 9.044, "beta": 118.2}, "sites": [["Ti", "4i", 0.0155, 0, 0.1859], ["Ti", "4i", 0.1895, 0, 0.5966], ["Pd", "4i", 0.2856, 0, 0.1391], ["Si", "4i", 0.3698, 0, 0.9249], ["Si", "4i", 0.4678, 0, 0.6116]], "relaxed_in": "r²SCAN", "starting_structure": "a calculated one from the Alexandria database"}, "values": {"filled_shells": {"Ti 3d": {"electrons_per_atom": 2.9, "centre_eV": -1.76, "lower_mark_eV": -5.3, "upper_mark_eV": -0.3}, "Pd 4d": {"electrons_per_atom": 9.2, "centre_eV": -4.55, "lower_mark_eV": -6.4, "upper_mark_eV": -2.3}, "Si 3p": {"electrons_per_atom": 3.1, "centre_eV": -3.78, "lower_mark_eV": -7.1, "upper_mark_eV": -1.3}}, "states_at_the_fermi_level_per_eV_per_atom": 0.55, "mean_states_per_eV_per_atom_in_ranges_from_the_fermi_level": {"−1.5 to 0 eV": 0.61, "−0.3 to 0 eV": 0.59, "0 to 0.3 eV": 0.57, "0 to 1.5 eV": 0.7}, "shares_at_the_fermi_level_percent": {"Ti 3d": 78, "Si 3p": 9, "Pd 4d": 6, "the rest": 7}, "states_at_the_fermi_level_per_eV_per_atom_of_its_element": {"Ti 3d": 1.08, "Pd 4d": 0.18, "Si 3p": 0.12}}, "ground_state": {"method": "r²SCAN", "program": "our DFT code", "energy_above_hull_meV_per_atom": 76, "magnetic_order": "none"}, "notes_on_the_results": {"notes": ["Within 1.5 eV of the Fermi level the density of states, per eV and atom and averaged over about 0.1 eV, is highest (1.18) at the upper end of that range. Within 1.5 eV of the Fermi level it is lowest (0.41) at +0.70 eV.", "The remaining notes are on the crystal's structure and ground state.", "Another structure of this formula, one from Alexandria in space group P4/mbm, lies 43 meV per atom below the crystal."]}, "run_times": {"this_property": ["Our DFT code, r²SCAN single point with density of states (10 atoms, 10×10×10 k-mesh, 19×19×19 k-mesh for the density of states): 2.2 min on 16 vCPUs (Intel Xeon)."]}}